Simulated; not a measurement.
{"material": "amorphous SiO₂/largely crystalline HfO₂ with an oxide layer of 75% B and 25% La", "family": "dipole layers between amorphous silica and largely crystalline hafnia", "design": {"dopant": "B", "codopant": "La", "share": 25}, "added_cations_1e14_per_cm2": {"B": 5.44, "La": 1.81}, "method": "Learned potentials made this structure. NEP89 quenched the two films, and PET-MAD relaxed them, and then, with every mass set to 25 u, melted the middle of the stack at 5000 K, held it at 3200 K for 4.5 ps, cooled it to 1400 K in 9 ps and then to 100 K, and relaxed it. r²SCAN at 500 eV (PAW, Γ point, dipole correction) then relaxed it for up to 12 steps, towards 0.12 eV/Å. Atoms tagged 0 stayed where the potentials put them, and those tagged 2 moved as one body. The undoped stacks' and crystalline oxides' values were calculated beforehand in the DFT code, with the same PAW files. A threshold shift is the vacuum step of a blank, which is the same stack with a layer of HfO₂, less this stack's.", "check_against_measurements": "This method missed its check: for six elements, differences between mean shifts were 0.32 V off, where 0.25 was allowed and predicting no change gives 0.44. That supports a large change's direction, and not its size. The other quantities are unchecked.", "limits": "There is no silicon channel, gate metal or fixed charge, and the layer was put at the interface by hand. The potentials have no explicit long-range electrostatics. PET-MAD's energies favour large dipoles more than r²SCAN's do, so it probably exaggerates differences between layers. The slab's free faces can set its gap. The melt's height is fixed by an assumed volume for each oxide, which the added thickness mostly repeats.", "note": "This is one small glass. Its step scatters from glass to glass by 0.6 to 1.2 V, depending on the layer, so only the mean of many is a prediction. A state's shares are as the DFT code divides it among the atoms, and another division would give other shares.", "zero_of_the_shifts": "The blank only adds HfO₂ to HfO₂, which should shift nothing, yet its vacuum step lies 0.26 ± 0.05 V from that of the stack with no layer, for an unknown cause. So the zero of these shifts is unsure by about that much, and those from the blank were mostly more negative than the measured ones.", "threshold_shift_of_all_cells_V": {"mean": -0.348, "standard_error": 0.078, "cells": 126, "mean_from_the_stack_with_no_layer": -0.085}, "r2SCAN": {"vacuum_step_hafnia_less_silica_eV": -1.791, "slab_gap_eV": 3.669, "highest_filled_state_shares": {"O": 0.94, "Si": 0.06, "Hf": 0.0, "La": 0.0, "B": 0.0}, "lowest_empty_state_shares": {"O": 0.39, "Si": 0.0, "Hf": 0.6, "La": 0.0, "B": 0.0}, "threshold_shift_V": 0.496, "largest_force_left_eV_per_angstrom": 0.06, "dopants": {"B": {"effective_coordination_number": 2.97, "oxygen_bond_angstrom": 1.371, "share_of_its_oxygens_on_Si": 0.35, "share_of_its_oxygens_on_Hf": 0.53}, "La": {"effective_coordination_number": 4.3, "oxygen_bond_angstrom": 2.348, "share_of_its_oxygens_on_Si": 0.33, "share_of_its_oxygens_on_Hf": 0.67}}, "Si_O_Si_bridges": 42, "oxygens_on_one_Si": 11, "O_O_bonds": 0}, "structure_from_the_learned_potentials": {"cell_angstrom": [10.5, 10.5, 29.0], "elements": "O O Si O O O O Si O O O Si O O O Si O Si Si O O O O O O O Si O Si Si O O O Si O O Si O Si O Si O O O O Si O O Si O Si O O O O Si O O Si O O Si Si O O Si Si O Si Si O O O O Hf O O O O O O O O O Hf Hf O Hf Hf O O Hf O Hf O O O Hf O Hf Hf O O O O O O Hf Hf O O O Hf Hf O O Hf O Hf O O Hf O O O Hf O O O O Hf Hf O Hf O O O Hf O O O O Hf Hf La B O O B B O O O O O La O O O O B B B O", "tags": "10001001100001100100101100100110101011111001100111110011100001001111001122121112221222121112211211212121222122111212121122221221111222112111212111111111111111111111", "positions_angstrom": [[6.662, 8.734, 10.344], [10.329, 9.98, 5.54], [3.38, 1.358, 6.244], [6.757, 5.049, 8.437], [0.434, 9.396, 10.25], [6.169, 8.656, 5.74], [4.841, 9.188, 7.923], [3.092, 10.23, 11.375], [6.752, 1.398, 14.222], [3.032, 5.545, 5.315], [8.821, 7.913, 5.616], [7.364, 7.682, 6.284], [7.902, 3.769, 6.468], [8.778, 7.231, 9.944], [5.594, 2.353, 12.031], [0.332, 0.782, 6.359], [10.494, 8.426, 7.649], [6.317, 1.578, 10.772], [10.331, 9.633, 8.738], [9.469, 2.91, 8.465], [9.272, 4.353, 10.727], [4.723, 3.605, 9.065], [7.898, 3.314, 12.732], [5.497, 0.835, 9.591], [10.488, 4.592, 6.76], [1.016, 7.548, 5.35], [10.288, 3.507, 9.798], [3.54, 8.05, 5.978], [9.413, 3.357, 6.904], [7.168, 9.436, 11.739], [10.025, 4.639, 13.37], [0.295, 0.471, 7.962], [0.509, 2.528, 10.887], [10.304, 8.426, 6.018], [4.53, 10.161, 12.112], [1.853, 0.997, 5.923], [0.747, 8.747, 11.74], [4.823, 7.123, 17.541], [6.503, 2.706, 13.352], [8.192, 6.03, 12.232], [1.576, 2.447, 12.165], [9.912, 2.078, 6.036], [6.963, 6.157, 5.98], [8.557, 8.678, 12.08], [0.864, 4.58, 9.227], [3.625, 4.202, 6.082], [1.872, 6.428, 7.481], [2.354, 8.852, 11.826], [7.861, 8.404, 9.286], [3.208, 10.196, 9.762], [6.178, 3.846, 9.294], [0.919, 2.21, 13.684], [3.558, 1.579, 7.85], [3.666, 2.724, 5.392], [0.28, 9.468, 13.129], [4.292, 0.222, 8.696], [3.871, 5.78, 15.702], [4.324, 0.111, 5.776], [2.386, 6.914, 5.997], [5.187, 4.408, 6.449], [7.48, 7.823, 7.883], [9.033, 7.222, 11.532], [4.714, 9.126, 6.321], [2.556, 3.998, 7.305], [10.14, 10.494, 15.126], [8.816, 4.521, 12.249], [7.038, 4.536, 15.554], [6.053, 3.928, 14.363], [6.7, 4.818, 6.826], [1.29, 4.928, 7.717], [2.443, 3.764, 12.45], [8.726, 9.755, 9.041], [6.381, 5.677, 23.62], [1.131, 8.431, 21.86], [4.574, 5.846, 19.455], [1.122, 5.704, 21.668], [7.828, 2.61, 19.02], [5.57, 2.138, 19.263], [10.167, 2.269, 16.522], [4.635, 8.433, 21.848], [4.633, 0.458, 21.663], [6.381, 0.427, 23.616], [0.942, 7.219, 17.712], [2.878, 5.679, 23.614], [9.884, 9.551, 22.157], [8.129, 1.714, 23.253], [2.85, 4.553, 20.032], [8.13, 6.963, 23.25], [1.102, 0.391, 19.5], [2.843, 9.746, 20.042], [9.97, 7.09, 19.93], [4.631, 1.716, 23.247], [4.63, 3.182, 21.858], [4.483, 0.476, 19.563], [10.112, 1.724, 19.151], [9.881, 8.116, 23.685], [8.346, 5.382, 14.949], [8.332, 0.591, 19.547], [6.379, 8.118, 23.672], [2.722, 8.485, 17.829], [4.63, 6.968, 23.242], [8.166, 7.716, 17.796], [6.378, 2.868, 23.681], [7.35, 0.515, 11.427], [1.127, 3.179, 21.857], [9.878, 5.674, 23.62], [8.137, 8.428, 21.86], [9.779, 7.019, 16.678], [9.876, 4.298, 22.15], [9.877, 2.866, 23.678], [6.417, 4.337, 19.911], [9.769, 4.51, 20.009], [8.346, 6.158, 19.562], [2.877, 4.299, 22.15], [2.807, 1.689, 19.153], [2.884, 8.118, 23.671], [1.062, 5.926, 19.524], [9.884, 0.426, 23.629], [9.578, 3.457, 18.05], [4.425, 4.517, 18.017], [2.878, 2.867, 23.677], [2.884, 9.55, 22.146], [8.136, 0.452, 21.672], [4.632, 5.703, 21.664], [8.984, 5.377, 17.763], [1.129, 1.714, 23.249], [2.885, 0.426, 23.614], [2.642, 0.102, 14.946], [4.591, 9.653, 18.043], [6.401, 9.871, 19.995], [2.817, 3.427, 18.144], [6.381, 4.299, 22.152], [8.127, 3.175, 21.857], [1.128, 6.965, 23.249], [1.032, 4.352, 18.133], [2.364, 1.07, 11.834], [8.128, 5.702, 21.668], [1.198, 1.359, 15.421], [2.814, 8.433, 15.889], [1.48, 10.066, 17.764], [1.126, 0.456, 21.668], [2.888, 7.012, 19.358], [6.387, 9.551, 22.146], [6.404, 8.563, 18.313], [2.314, 4.653, 14.52], [6.557, 3.063, 19.361], [9.897, 8.171, 15.039], [6.376, 7.031, 19.653], [4.898, 6.132, 16.48], [10.272, 9.321, 14.403], [7.144, 2.801, 10.02], [0.136, 5.478, 15.476], [9.856, 9.862, 20.018], [4.386, 9.105, 14.317], [7.693, 3.355, 16.448], [8.152, 1.06, 15.876], [6.212, 5.702, 16.301], [0.142, 7.227, 11.807], [2.443, 2.853, 16.212], [7.617, 10.333, 17.845], [3.249, 9.399, 15.037], [5.031, 9.497, 13.206], [9.659, 5.132, 14.6], [6.336, 9.127, 13.089]]}, "structure_after_r2SCAN": {"cell_angstrom": [10.5, 10.5, 29.0], "elements": "O O Si O O O O Si O O O Si O O O Si O Si Si O O O O O O O Si O Si Si O O O Si O O Si O Si O Si O O O O Si O O Si O Si O O O O Si O O Si O O Si Si O O Si Si O Si Si O O O O Hf O O O O O O O O O Hf Hf O Hf Hf O O Hf O Hf O O O Hf O Hf Hf O O O O O O Hf Hf O O O Hf Hf O O Hf O Hf O O Hf O O O Hf O O O O Hf Hf O Hf O O O Hf O O O O Hf Hf La B O O B B O O O O O La O O O O B B B O", "tags": "10001001100001100100101100100110101011111001100111110011100001001111001122121112221222121112211211212121222122111212121122221221111222112111212111111111111111111111", "positions_angstrom": [[6.63, 8.72, 10.334], [10.329, 9.98, 5.54], [3.38, 1.358, 6.244], [6.757, 5.049, 8.437], [0.447, 9.361, 10.222], [6.169, 8.656, 5.74], [4.841, 9.188, 7.923], [3.073, 10.154, 11.334], [6.392, 1.477, 14.12], [3.032, 5.545, 5.315], [8.821, 7.913, 5.616], [7.364, 7.682, 6.284], [7.902, 3.769, 6.468], [8.754, 7.226, 9.922], [5.483, 2.395, 11.856], [0.332, 0.782, 6.359], [10.494, 8.426, 7.649], [6.298, 1.56, 10.702], [10.331, 9.633, 8.738], [9.469, 2.91, 8.465], [9.29, 4.287, 10.719], [4.723, 3.605, 9.065], [7.79, 3.269, 12.663], [5.522, 0.797, 9.519], [10.488, 4.592, 6.76], [1.016, 7.548, 5.35], [10.306, 3.484, 9.76], [3.54, 8.05, 5.978], [9.413, 3.357, 6.904], [7.106, 9.414, 11.741], [9.894, 4.593, 13.339], [0.295, 0.471, 7.962], [0.527, 2.416, 10.732], [10.304, 8.426, 6.018], [4.512, 10.107, 12.067], [1.853, 0.997, 5.923], [0.748, 8.684, 11.688], [4.484, 7.142, 17.264], [6.315, 2.774, 13.21], [8.118, 5.984, 12.147], [1.551, 2.371, 12.024], [9.912, 2.078, 6.036], [6.963, 6.157, 5.98], [8.494, 8.644, 12.075], [0.862, 4.595, 9.227], [3.625, 4.202, 6.082], [1.872, 6.428, 7.481], [2.358, 8.757, 11.777], [7.846, 8.413, 9.284], [3.204, 10.164, 9.728], [6.179, 3.833, 9.276], [0.786, 2.222, 13.485], [3.558, 1.579, 7.85], [3.666, 2.724, 5.392], [0.269, 9.429, 13.042], [4.284, 0.206, 8.669], [3.709, 5.861, 15.322], [4.324, 0.111, 5.776], [2.386, 6.914, 5.997], [5.187, 4.408, 6.449], [7.48, 7.823, 7.883], [8.983, 7.194, 11.51], [4.714, 9.126, 6.321], [2.556, 3.998, 7.305], [9.883, 10.563, 14.848], [8.727, 4.471, 12.188], [6.844, 4.63, 15.355], [5.896, 4.067, 14.127], [6.7, 4.818, 6.826], [1.29, 4.928, 7.717], [2.418, 3.694, 12.253], [8.725, 9.759, 9.053], [5.923, 5.646, 23.321], [0.673, 8.4, 21.56], [4.18, 5.854, 19.168], [0.665, 5.673, 21.369], [7.358, 2.601, 18.716], [5.074, 2.156, 18.922], [9.904, 2.28, 16.302], [4.177, 8.402, 21.548], [4.176, 0.427, 21.363], [5.924, 0.396, 23.316], [0.536, 7.278, 17.515], [2.421, 5.648, 23.314], [9.426, 9.52, 21.858], [7.672, 1.683, 22.953], [2.44, 4.552, 19.753], [7.672, 6.932, 22.95], [0.631, 0.388, 19.198], [2.38, 9.716, 19.717], [9.554, 7.082, 19.709], [4.173, 1.685, 22.947], [4.172, 3.151, 21.558], [4.027, 0.479, 19.27], [9.639, 1.718, 18.886], [9.423, 8.085, 23.385], [8.182, 5.497, 14.823], [7.873, 0.593, 19.275], [5.921, 8.088, 23.372], [2.3, 8.515, 17.594], [4.173, 6.937, 22.942], [7.767, 7.734, 17.579], [5.921, 2.838, 23.382], [7.284, 0.501, 11.446], [0.669, 3.148, 21.557], [9.42, 5.643, 23.321], [7.679, 8.397, 21.56], [9.39, 7.072, 16.454], [9.418, 4.267, 21.85], [9.42, 2.836, 23.378], [5.949, 4.322, 19.61], [9.324, 4.496, 19.733], [7.933, 6.184, 19.295], [2.42, 4.268, 21.85], [2.34, 1.672, 18.882], [2.426, 8.087, 23.371], [0.651, 5.932, 19.244], [9.426, 0.395, 23.329], [9.183, 3.47, 17.779], [3.998, 4.566, 17.706], [2.421, 2.837, 23.377], [2.426, 9.52, 21.846], [7.679, 0.422, 21.372], [4.174, 5.672, 21.365], [8.66, 5.426, 17.529], [0.671, 1.684, 22.949], [2.428, 0.396, 23.314], [2.483, 0.191, 14.843], [4.164, 9.674, 17.762], [5.953, 9.881, 19.708], [2.43, 3.432, 17.912], [5.923, 4.269, 21.852], [7.67, 3.144, 21.558], [0.67, 6.934, 22.949], [0.638, 4.336, 17.902], [2.33, 0.974, 11.811], [7.67, 5.672, 21.368], [0.962, 1.39, 15.237], [2.504, 8.473, 15.654], [1.032, 10.099, 17.449], [0.669, 0.425, 21.368], [2.498, 7.01, 19.088], [5.93, 9.52, 21.847], [5.982, 8.563, 18.04], [2.128, 4.677, 14.255], [6.09, 3.06, 19.037], [9.577, 8.247, 14.848], [5.953, 7.058, 19.411], [4.653, 6.182, 16.199], [10.069, 9.352, 14.22], [7.158, 2.763, 9.952], [-0.037, 5.582, 15.362], [9.398, 9.853, 19.716], [4.3, 9.221, 14.336], [7.492, 3.414, 16.206], [7.884, 1.035, 15.652], [5.983, 5.739, 16.142], [0.096, 7.182, 11.773], [2.151, 2.918, 15.978], [7.202, 10.327, 17.56], [3.063, 9.477, 14.922], [4.98, 9.515, 13.214], [9.506, 5.183, 14.513], [6.29, 9.123, 13.117]]}, "run_times": ["melt and quench of 2 cells with the learned potential PET-MAD, 64 runs (164 atoms): 2,804 to 8,060 s each on 4 vCPUs (AMD EPYC, Intel Xeon).", "r²SCAN relaxation, 128 runs (164 atoms): 140 to 1,223 s each on 16 vCPUs (AMD EPYC, Intel Xeon).", "HSE06 single point, 4 runs (164 atoms): 433 to 554 s each on 16 vCPUs (AMD EPYC)."]}